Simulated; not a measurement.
{"formula": "Ba2Cu3O4Cl2", "space_group": "I4/mmm", "property": "relaxed structure and ground state", "method": {"name": "PBEsol", "program": "dft", "in_general": "The crystal is relaxed with density functional theory in a plane-wave PAW code, using PBEsol, a GGA functional, with spin. DFT starts from a learned potential's guess (PET-MAD or PET-OMat) where that lies near the starting structure, and from the starting structure too where the guess goes far. A few collinear magnetic orders are tried wherever a moment survives, and the relaxation keeps the starting symmetry unless such an order lowers it. All this is at 0 K, for perfectly ordered crystals, without zero-point energy, spin–orbit coupling, a Hubbard U or long-range dispersion forces.", "caveats": ["The ground state's runs didn't search the filling of the open d or f shell, so a state of lower energy, perhaps with a gap, may have been missed."]}, "structure": {"cell": {"a": 5.467, "c": 13.934}, "sites": [["Ba", "4e", 0, 0, 0.3611], ["Cu", "2a", 0, 0, 0], ["Cu", "4c", 0, 0.5, 0], ["O", "8h", 0.2458, 0.2458, 0], ["Cl", "4d", 0, 0.5, 0.25]], "relaxed_in": "PBEsol", "starting_structure": "a measured one from the Crystallography Open Database", "before_relaxation": {"space_group": "I4/mmm", "cell": {"a": 5.517, "c": 13.808}, "sites": [["Ba", "4e", 0, 0, 0.36], ["Cu", "2a", 0, 0, 0], ["Cu", "4c", 0, 0.5, 0], ["O", "8h", 0.25, 0.25, 0], ["Cl", "4d", 0, 0.5, 0.25]]}}, "values": {"volume_Å3_per_atom": 18.93, "density_g_per_cm3": 4.79, "formation_energy_eV_per_atom": -1.575, "band_gap_eV": 0.0, "magnetic_order": "ferromagnetic", "net_spin_moment_μB_per_formula_unit": 0.71, "largest_atomic_spin_moment_μB": 0.4}, "measured": ["Measured at an unlisted temperature: a = 5.517 Å and c = 13.808 Å (Kipka and Müller-Buschbaum, Zeitschrift für anorganische und allgemeine Chemie, 1976; COD 2002172). The relaxed volume is 0.9% smaller. In the measured cell, the relaxed fractional coordinates put every atom within 0.04 Å of its measured place."], "notes_on_the_results": {"notes": ["Relaxed Ba₂Cu₃O₄Cl₂: space group I4/mmm, 11 atoms in the primitive cell, 18.93 Å³ per atom, 4.79 g/cm³", "Neighbours: Ba has 4 O at 2.76 Å and 4 Cl at 3.14 Å. Cu1 has 4 O at 1.90 Å [CuO₄ square]. Cu2 has 4 O at 1.93 Å [CuO₄ square]. O has 3 Cu (1 at 1.90 and 2 at 1.93 Å) and 2 Ba at 2.76 Å. Cl has 4 Ba at 3.14 Å. The shortest Cu–Cu distance is 2.73 Å, Ba–Cu 3.35 Å and Ba–Ba 3.87 Å.", "Formation energy: −1.575 eV per atom, from bcc Ba (space group Im-3m), fcc Cu (space group Fm-3m), O₂ molecules and Cl₂ molecules.", "Magnetism: undecided, since the lowest states are too close to rank with confidence. One has opposed spins and no net moment, and the results here are for another, which is ferromagnetic, with a net moment of 0.71 μB per formula unit (μ₀M = 0.040 T). The moments within atomic spheres, whose radii are about 0.4 of each atom's shortest bond and so grow with it, are Cu1 0.40, O 0.06 μB.", "This is the lowest state found from 14 collinear starts. On the structure relaxed from parallel spins, rougher runs with fewer k-points give the states these energies in meV per magnetic atom, by the share of Cu1–Cu1 pairs that are opposed: none at 5.47 Å and all at 7.97 Å, −0.2; parallel, 0; 3/4 at 5.47 Å and half at 7.97 Å, +10.7; all at 5.47 Å and half at 7.97 Å, +14.7. With the full k-points, and relaxed only where that promised a gain, the best other state lies within 0.1 meV per magnetic atom of it. The list leaves out the state without moments, which lies at +29. The atoms that count as magnetic here are 1/3 of the Cu.", "Band gap (PBEsol): none, so it is a metal. Its electrons could fill whole bands, but these overlap the next by at least 0.96 eV. The density of states at the Fermi level, averaged over about 0.1 eV, is 0.23 per eV per atom. Its spin polarisation is 38%, in favour of the majority spin."]}, "run_times": {"this_calculation": ["PBEsol single point, 18 runs: from 7 s (11 atoms, 75 k-points, spin-polarised) to 46 s (22 atoms, 64 k-points, spin-polarised, light settings) on 4 vCPUs (AMD EPYC), summing to 5.8 min.", "PBEsol single point, 2 runs (spin-polarised): 14 s (22 atoms, 256 k-points) and 66 s (44 atoms, 64 k-points, light settings) on 16 vCPUs (AMD EPYC).", "PBEsol relaxation (11 atoms, 200 k-points, spin-polarised, 6 steps): 13 s on 16 vCPUs (AMD EPYC).", "PBEsol single point with band energies (11 atoms, 512 k-points, bands at 111 k-points, spin-polarised): 15 s on 16 vCPUs (AMD EPYC).", "Together these used 52 vCPU-minutes."]}}